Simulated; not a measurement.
{"formula": "BaCu2HfSe4", "space_group": "I222", "property": "band gap under pressure", "method": {"name": "r²SCAN+rVV10, from cells of slightly less and more volume with the shape and atoms relaxed, at 0 K", "program": "dft", "known_error": "In our tests of r²SCAN on nine mostly stiff crystals without moments, the gap's dE/d ln V was on average 1.0 eV from the measured one and its dE/dP 7 meV per GPa, though a soft crystal's error per GPa can be many times that."}, "notes": ["The slopes leave out spin–orbit coupling, which can change them.", "The remaining notes are on the crystal's structure and ground state.", "r²SCAN+rVV10 puts Cu's and Ag's filled d levels too high, so such a compound's gap is typically 0.6 to 1.1 eV too narrow, and can close."], "caution": "Some of these results are doubtful; see the notes after them.", "values": {"gap_slope_with_pressure_meV_per_GPa": -138, "gap_slope_with_log_volume_eV": 4.39, "least_direct_gap_slope_with_log_volume_eV": 3.15, "hydrostatic_bulk_modulus_GPa": 31.9}, "structure": {"cell": {"a": 6.388, "b": 7.748, "c": 8.528}, "sites": [["Ba", "2a", 0, 0, 0], ["Cu", "4j", 0, 0.5, 0.1436], ["Hf", "2c", 0, 0, 0.5], ["Se", "8k", 0.222, 0.186, 0.3231]], "relaxed_in": "r²SCAN+rVV10", "starting_structure": "a calculated one from the Alexandria database"}, "ground_state": {"method": "r²SCAN+rVV10", "program": "dft", "energy_above_hull_meV_per_atom": 127, "band_gap_eV": 1.38, "band_gap_with_spin_orbit_eV": 1.33, "magnetic_order": "none"}, "notes_on_the_results": {"notes": ["With 2% less and more volume (steps of 0.02 in ln V), and the shape and atoms relaxed, the pressure changes by +0.67 and −0.60 GPa, which is a bulk modulus of 31.9 GPa. Each 1% of volume changes a by 0.12%, b by 0.51% and c by 0.37%.", "The r²SCAN+rVV10 gap changes by −92 meV when squeezed and by +84 meV when stretched, so dE/d ln V is 4.39 eV and dE/dP is −137.8 meV per GPa.", "The least direct gap changes by −64 meV when squeezed and by +62 meV when stretched, so its dE/d ln V is 3.15 eV and its dE/dP is −98.9 meV per GPa.", "A small strain leads to a lower energy, so the structure may be unstable, and these results are for it with its symmetry kept."]}, "run_times": {"this_property": ["r²SCAN+rVV10 relaxation in a fixed cell, 6 runs (8 atoms, 192 k-points): from 8 s (1 step) to 23 s (4 steps) on 16 vCPUs (AMD EPYC), summing to 90 s.", "r²SCAN+rVV10 single point with band energies, 3 runs (8 atoms, 45 k-points, bands at 40 k-points): 20 to 22 s each on 4 vCPUs (AMD EPYC), summing to 63 s.", "Together these used 28 vCPU-minutes."]}}